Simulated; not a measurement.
{"material": "amorphous SiO₂/largely crystalline HfO₂ with an oxide layer of Y, at 10.9×10¹⁴ cations/cm²", "family": "thinner and thicker dipole layers between amorphous silica and largely crystalline hafnia", "design": {"dopant": "Y", "codopant": null, "share": 50, "cations": 12}, "added_cations_1e14_per_cm2": {"Y": 10.88}, "method": "Learned potentials made this structure. NEP89 quenched the two films, and PET-MAD relaxed them, and then, with every mass set to 25 u, melted the middle of the stack at 5000 K, held it at 3200 K for 4.5 ps, cooled it to 1400 K in 9 ps and then to 100 K, and relaxed it. r²SCAN at 500 eV (PAW, Γ point, dipole correction) then relaxed it for up to 12 steps, towards 0.12 eV/Å. Atoms tagged 0 stayed where the potentials put them, and those tagged 2 moved as one body. The undoped stacks' and crystalline oxides' values were calculated beforehand in the DFT code, with the same PAW files. A threshold shift is the vacuum step of a blank, which is the same stack with a layer of HfO₂, less this stack's. The blank's layer has as many cations as this one. What HSE06 adds to the blank is taken from a blank with eight. No cell was tested for whether bonds still join the silica to the hafnia.", "check_against_measurements": "At this dose the method failed its check. With La, Al and Y, mean shifts from the blank were 0.37 V off, where predicting no shift gives 0.29, though the three came out in the measured order. From the stack with no layer, which wasn't the check's zero, they were 0.20 V off. The measured values were interpolated or scaled from other doses, and the other elements and quantities are unchecked at this one. Measured with Y alone, in other stacks: −0.14 V for 0.1 nm of its oxide, and −0.22 V for 0.7 nm (Zheng et al., IEEE Transactions on Electron Devices, 2022).", "limits": "There is no silicon channel, gate metal or fixed charge, and the layer was put at the interface by hand. The potentials have no explicit long-range electrostatics. PET-MAD's energies favour large dipoles more than r²SCAN's do, so it probably exaggerates differences between layers. The slab's free faces can set its gap. The melt's height is fixed by an assumed volume for each oxide, which the added thickness mostly repeats.", "note": "This is one small glass. Its step scatters from glass to glass by 0.6 to 1.2 V, depending on the layer, so only the mean of many is a prediction. A state's shares are as the DFT code divides it among the atoms, and another division would give other shares.", "zero_of_the_shifts": "The blank only adds HfO₂ to HfO₂, which should shift nothing, yet its vacuum step lies 0.41 ± 0.05 V from that of the stack with no layer, for an unknown cause. So the zero of these shifts is unsure by about that much, and those from the blank were mostly more negative than the measured ones.", "threshold_shift_of_all_cells_V": {"mean": -0.667, "standard_error": 0.079, "cells": 128, "mean_from_the_stack_with_no_layer": -0.257}, "r2SCAN": {"vacuum_step_hafnia_less_silica_eV": -1.872, "slab_gap_eV": 4.077, "highest_filled_state_shares": {"O": 0.95, "Si": 0.04, "Hf": 0.0, "Y": 0.01}, "lowest_empty_state_shares": {"O": 0.41, "Si": 0.0, "Hf": 0.57, "Y": 0.02}, "threshold_shift_V": -0.044, "largest_force_left_eV_per_angstrom": 0.268, "dopants": {"Y": {"effective_coordination_number": 5.5, "oxygen_bond_angstrom": 2.266, "share_of_its_oxygens_on_Si": 0.44, "share_of_its_oxygens_on_Hf": 0.58}}, "Si_O_Si_bridges": 40, "oxygens_on_one_Si": 16, "O_O_bonds": 0}, "structure_from_the_learned_potentials": {"cell_angstrom": [10.5, 10.5, 31.0], "elements": "O Si Si Si O O O Si O O O Si Si O Si O Si Si Si O Si O O Si O O O Si Si O O O O O Si O O Si O O Si O O O O Si O O Si O O O O Si O Si O O O Si Si O O Si O O O O O O O O O O O O O O O Hf O O O Hf O O O Hf O O Hf O Hf O O O O Hf O O O Hf O O Hf O O Hf Hf Hf O O O Hf O Hf O O O O O Hf Hf Hf Hf O O O Hf Hf O O Hf O O O Hf Hf Hf O Hf O O O Y Y O O O O O O Y O O O Y O O O Y Y Y O O O Y Y O Y O Y Y O", "tags": "001111000001101110010001101001100011101001111100110101001111100011011110122121111112121212212111211222211221211221212212121221111222122211212221111111111111111111111111111111", "positions_angstrom": [[3.377, 3.662, 6.158], [4.443, 4.417, 7.142], [6.906, 6.298, 9.392], [6.971, 2.914, 11.574], [8.486, 7.217, 13.464], [0.522, 6.109, 12.155], [4.053, 10.207, 8.607], [3.452, 9.07, 7.604], [10.32, 10.194, 5.972], [0.429, 7.787, 7.255], [9.6, 4.135, 7.47], [4.131, 8.014, 12.232], [4.844, 9.91, 10.01], [0.727, 4.237, 5.514], [7.096, 4.407, 16.308], [8.546, 5.049, 16.823], [0.989, 7.519, 11.652], [1.226, 7.245, 8.603], [0.24, 4.218, 8.588], [7.306, 2.812, 15.885], [5.361, 7.169, 7.086], [0.87, 9.965, 8.427], [9.397, 2.346, 5.481], [8.997, 8.678, 12.975], [0.797, 1.092, 10.359], [4.699, 8.564, 6.7], [7.592, 1.411, 11.798], [9.644, 3.925, 5.883], [10.428, 0.563, 9.102], [2.554, 7.717, 12.066], [9.003, 0.124, 9.785], [4.219, 6.012, 7.019], [7.773, 5.666, 8.114], [6.551, 6.678, 6.094], [3.688, 0.261, 12.499], [6.008, 2.804, 10.269], [10.214, 3.712, 9.972], [0.819, 9.331, 6.926], [8.054, 4.07, 11.691], [2.749, 7.837, 8.442], [1.814, 3.294, 6.361], [7.719, 6.801, 10.65], [4.027, 0.431, 10.945], [4.198, 9.383, 13.163], [6.033, 3.423, 12.891], [4.4, 3.099, 12.957], [6.019, 4.172, 6.749], [0.948, 5.666, 8.7], [7.779, 0.041, 10.816], [6.418, 10.299, 9.981], [9.992, 1.498, 7.848], [0.102, 8.65, 12.523], [1.41, 1.772, 5.951], [4.861, 3.973, 10.112], [2.364, 9.515, 6.476], [7.235, 5.285, 6.604], [4.988, 6.914, 13.045], [2.065, 0.269, 12.584], [0.761, 7.811, 10.074], [1.003, 1.394, 11.929], [3.086, 2.375, 15.592], [4.112, 3.984, 8.667], [5.928, 7.349, 8.614], [10.37, 1.303, 6.267], [5.761, 5.335, 10.224], [1.528, 2.842, 12.264], [1.483, 3.366, 7.959], [8.024, 9.373, 11.896], [4.714, 8.455, 10.766], [4.465, 1.495, 13.126], [3.968, 3.796, 11.509], [8.346, 4.826, 5.488], [6.626, 9.148, 19.881], [3.325, 5.467, 23.702], [10.324, 0.216, 23.698], [8.575, 1.898, 21.737], [6.823, 7.995, 23.511], [5.063, 1.656, 21.877], [4.925, 7.296, 21.638], [2.064, 6.686, 17.264], [1.593, 6.767, 21.821], [0.951, 4.789, 18.181], [8.487, 7.793, 17.903], [10.324, 3.993, 25.087], [2.753, 6.804, 19.415], [8.573, 2.7, 25.459], [6.847, 2.067, 19.67], [1.574, 1.33, 23.981], [1.626, 4.062, 21.688], [5.073, 7.952, 25.467], [3.325, 3.992, 25.084], [3.175, 1.742, 19.745], [5.076, 1.329, 23.981], [9.84, 4.539, 20.481], [1.48, 9.301, 21.542], [0.182, 9.124, 16.429], [3.323, 2.741, 23.498], [10.12, 0.104, 17.518], [10.49, 7.048, 19.76], [1.578, 5.14, 25.518], [3.324, 0.214, 23.695], [8.574, 6.585, 23.998], [1.573, 2.699, 25.452], [8.112, 0.256, 17.881], [1.279, 5.444, 20.212], [8.574, 10.396, 25.515], [10.325, 5.469, 23.706], [6.698, 8.784, 17.797], [10.323, 9.249, 25.094], [1.643, 0.319, 20.138], [5.457, 10.369, 17.369], [5.074, 2.698, 25.453], [10.317, 2.745, 23.5], [6.931, 7.764, 21.315], [5.075, 5.139, 25.517], [10.214, 8.208, 21.407], [10.315, 7.996, 23.512], [8.571, 7.953, 25.473], [8.53, 9.237, 21.617], [6.823, 2.743, 23.499], [6.873, 6.237, 19.966], [8.574, 1.333, 23.984], [6.53, 2.864, 21.424], [5.076, 6.581, 23.995], [6.826, 3.992, 25.086], [10.256, 10.086, 19.622], [3.109, 9.478, 19.587], [0.53, 2.266, 19.559], [3.086, 8.049, 21.088], [3.324, 9.248, 25.09], [6.826, 5.468, 23.703], [1.575, 10.395, 25.512], [10.422, 2.9, 21.397], [5.073, 10.395, 25.513], [1.571, 7.953, 25.465], [8.576, 5.141, 25.519], [3.371, 2.984, 21.32], [2.096, 2.889, 18.306], [6.824, 9.247, 25.093], [2.701, 0.825, 15.25], [1.574, 6.582, 23.995], [6.825, 0.215, 23.698], [3.322, 7.993, 23.51], [3.011, 8.191, 16.338], [8.144, 0.246, 20.15], [5.004, 6.969, 15.669], [3.008, 4.211, 19.58], [9.542, 3.673, 14.129], [10.084, 1.252, 15.841], [3.688, 3.408, 14.407], [1.572, 0.73, 17.952], [3.941, 2.257, 17.014], [10.324, 4.184, 12.022], [6.493, 5.354, 15.146], [8.662, 6.764, 21.899], [0.526, 6.382, 15.969], [3.371, 10.101, 17.311], [6.804, 8.225, 15.841], [5.325, 7.369, 17.872], [1.57, 1.512, 21.846], [0.78, 10.254, 14.494], [6.207, 1.869, 17.612], [4.897, 5.562, 19.036], [10.231, 1.044, 12.895], [1.776, 3.118, 16.226], [6.188, 4.269, 17.676], [6.967, 5.925, 12.514], [8.988, 7.632, 15.786], [5.096, 4.16, 21.075], [10.474, 4.317, 15.941], [9.068, 9.561, 14.343], [8.645, 1.768, 14.296], [8.752, 5.893, 19.004], [3.558, 5.581, 16.875]]}, "structure_after_r2SCAN": {"cell_angstrom": [10.5, 10.5, 31.0], "elements": "O Si Si Si O O O Si O O O Si Si O Si O Si Si Si O Si O O Si O O O Si Si O O O O O Si O O Si O O Si O O O O Si O O Si O O O O Si O Si O O O Si Si O O Si O O O O O O O O O O O O O O O Hf O O O Hf O O O Hf O O Hf O Hf O O O O Hf O O O Hf O O Hf O O Hf Hf Hf O O O Hf O Hf O O O O O Hf Hf Hf Hf O O O Hf Hf O O Hf O O O Hf Hf Hf O Hf O O O Y Y O O O O O O Y O O O Y O O O Y Y Y O O O Y Y O Y O Y Y O", "tags": "001111000001101110010001101001100011101001111100110101001111100011011110122121111112121212212111211222211221211221212212121221111222122211212221111111111111111111111111111111", "positions_angstrom": [[3.377, 3.662, 6.158], [4.443, 4.417, 7.142], [6.94, 6.34, 9.376], [6.971, 3.054, 11.56], [8.445, 7.388, 13.35], [0.659, 6.209, 12.189], [4.053, 10.207, 8.607], [3.452, 9.07, 7.604], [10.32, 10.194, 5.972], [0.429, 7.787, 7.255], [9.6, 4.135, 7.47], [4.108, 8.185, 12.084], [4.883, 10.068, 9.973], [0.727, 4.237, 5.514], [6.927, 5.142, 16.114], [8.326, 5.907, 16.65], [0.98, 7.626, 11.59], [1.226, 7.245, 8.603], [0.24, 4.218, 8.588], [7.298, 3.567, 15.803], [5.361, 7.169, 7.086], [0.87, 9.965, 8.427], [9.397, 2.346, 5.481], [9.007, 8.818, 12.842], [0.829, 1.1, 10.332], [4.699, 8.564, 6.7], [7.596, 1.549, 11.779], [9.644, 3.925, 5.883], [10.428, 0.563, 9.102], [2.534, 7.987, 11.909], [9.009, 0.184, 9.797], [4.219, 6.012, 7.019], [7.773, 5.666, 8.114], [6.551, 6.678, 6.094], [3.703, 0.417, 12.48], [6.024, 2.893, 10.253], [10.182, 3.693, 9.954], [0.819, 9.331, 6.926], [8.052, 4.202, 11.691], [2.749, 7.837, 8.442], [1.814, 3.294, 6.361], [7.751, 6.888, 10.611], [4.094, 0.586, 10.938], [4.251, 9.515, 13.102], [5.992, 3.566, 12.847], [4.347, 3.273, 12.882], [6.019, 4.172, 6.749], [0.948, 5.666, 8.7], [7.765, 0.189, 10.787], [6.436, 10.495, 9.898], [9.992, 1.498, 7.848], [0.068, 8.784, 12.347], [1.41, 1.772, 5.951], [4.877, 4.051, 10.081], [2.364, 9.515, 6.476], [7.235, 5.285, 6.604], [4.893, 7.058, 12.896], [2.086, 0.368, 12.557], [0.686, 7.824, 10.018], [1.01, 1.481, 11.887], [2.824, 2.852, 15.411], [4.112, 3.984, 8.667], [5.928, 7.349, 8.614], [10.37, 1.303, 6.267], [5.787, 5.398, 10.215], [1.557, 2.933, 12.174], [1.483, 3.366, 7.959], [7.938, 9.51, 11.862], [4.79, 8.607, 10.685], [4.404, 1.676, 13.151], [3.941, 3.914, 11.427], [8.346, 4.826, 5.488], [6.295, 10.073, 19.517], [3.021, 6.368, 23.301], [10.02, 1.117, 23.298], [8.294, 2.786, 21.359], [6.519, 8.896, 23.111], [4.776, 2.548, 21.49], [4.656, 8.086, 21.345], [1.65, 7.418, 16.698], [1.288, 7.587, 21.451], [0.758, 5.592, 17.763], [8.394, 8.812, 17.643], [10.021, 4.894, 24.687], [2.457, 7.67, 19.026], [8.269, 3.6, 25.058], [6.559, 2.878, 19.306], [1.27, 2.231, 23.581], [1.343, 4.917, 21.263], [4.769, 8.853, 25.066], [3.021, 4.893, 24.684], [2.913, 2.561, 19.446], [4.772, 2.23, 23.581], [9.578, 5.341, 20.029], [1.238, 10.109, 21.267], [0.279, 9.178, 16.521], [3.019, 3.642, 23.097], [9.881, 0.186, 17.425], [10.234, 7.905, 19.41], [1.274, 6.041, 25.118], [3.02, 1.115, 23.295], [8.27, 7.486, 23.598], [1.269, 3.6, 25.051], [7.899, 0.907, 17.593], [1.024, 6.305, 19.793], [8.27, 11.297, 25.115], [10.021, 6.37, 23.305], [6.473, 9.647, 17.445], [10.019, 10.15, 24.693], [1.455, 1.084, 19.847], [5.275, 11.172, 16.839], [4.77, 3.599, 25.053], [10.013, 3.646, 23.1], [6.598, 8.689, 20.925], [4.771, 6.04, 25.116], [9.923, 9.131, 21.009], [10.011, 8.897, 23.112], [8.268, 8.854, 25.073], [8.178, 10.098, 21.311], [6.519, 3.644, 23.098], [6.472, 7.323, 19.397], [8.27, 2.233, 23.583], [6.25, 3.734, 21.03], [4.772, 7.482, 23.594], [6.522, 4.892, 24.686], [9.975, 10.776, 19.531], [3.045, 10.32, 19.479], [0.286, 3.016, 19.157], [2.821, 8.851, 20.819], [3.02, 10.149, 24.69], [6.522, 6.369, 23.303], [1.271, 11.296, 25.112], [10.167, 3.721, 20.98], [4.769, 11.295, 25.112], [1.268, 8.854, 25.065], [8.272, 6.042, 25.119], [3.125, 3.879, 20.942], [1.874, 3.628, 18.006], [6.52, 10.148, 24.692], [2.542, 1.283, 15.177], [1.27, 7.483, 23.595], [6.521, 1.115, 23.298], [3.018, 8.893, 23.109], [2.655, 8.904, 15.644], [7.852, 1.108, 19.816], [4.736, 7.726, 15.23], [2.758, 5.045, 19.185], [9.558, 3.819, 14.008], [9.997, 1.216, 15.723], [3.575, 3.75, 14.233], [1.303, 1.072, 17.78], [3.648, 2.971, 16.84], [10.367, 4.311, 11.953], [6.393, 6.0, 14.868], [8.319, 7.609, 21.394], [0.32, 6.818, 15.371], [3.26, 10.506, 17.144], [6.631, 8.77, 15.605], [4.763, 8.566, 17.478], [1.268, 2.379, 21.481], [0.892, 10.337, 14.526], [5.897, 2.679, 17.286], [4.504, 6.524, 18.551], [10.235, 1.181, 12.848], [1.473, 3.622, 15.938], [5.911, 5.1, 17.388], [6.91, 6.067, 12.478], [8.707, 7.997, 15.578], [4.852, 5.039, 20.643], [10.171, 4.842, 15.738], [9.136, 9.697, 14.214], [8.69, 1.929, 14.214], [8.444, 6.813, 18.835], [3.372, 6.452, 16.513]]}, "run_times": ["melt and quench of 2 cells with the learned potential PET-MAD, 64 runs (174 atoms): 2,222 to 5,512 s each on 4 vCPUs (AMD EPYC, Intel Xeon).", "r²SCAN relaxation, 128 runs (174 atoms): 111 to 937 s each on 16 vCPUs (AMD EPYC, Intel Xeon).", "HSE06 single point, 4 runs (174 atoms): 446 to 554 s each on 16 vCPUs (AMD EPYC)."]}